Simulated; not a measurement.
{"film": "amorphous Si₃N₄", "guest": "Co", "charge": "0", "method": "Plane-wave PAW DFT in our DFT code, at Γ, in fixed periodic cells with one added atom of the guest. Many starts were proposed by a learned potential, and r²SCAN found every structure here, with a cutoff of 330 eV, coarse grids and a held total spin. Energies are single points at those structures, with a free spin and the program's search for lower electronic states, in r²SCAN, r²SCAN+rVV10 and PBEsol at 570 eV, and in HSE06 and DD-PBE0 at 510 eV. (The cutoffs are smooth, and the program's warnings quote their upper ends, 10% higher.) Another method may prefer another site, spin or path than r²SCAN's. DD-PBE0 is PBE0 with 1/ε∞ of exact exchange, here 0.24. A full shell with a wide gap was tested for a magnetic state only in r²SCAN. There is no spin–orbit coupling, and no thermal or zero-point term. A cell's highest filled and lowest empty Kohn–Sham levels are given where they lie at the guest, shifted for its images, which can put them outside the gap.", "cells": "The film is modelled by 6 periodic cells, with no surface, which were chosen from 32 for a low energy, a wide gap and few dangling bonds. First learned NEP potentials quenched them from the melt at a median rate of about 20 K/ps and a chosen density, with springs against gas molecules, and the learned PET-MAD-S 1.6 annealed those. r²SCAN, in an earlier build of our DFT code, then aged each by keeping whichever of over 100 local disturbances lowered it, and r²SCAN+rVV10 relaxed it to zero stress. This record uses 4 of them.", "check_against_measurements": "This film and charge haven't been checked. In the method's main check, which it missed, singly charged ions' barriers in SiO₂ and As₂Se₃ were about a quarter too low. Six looser comparisons were from 56% too low to 31% too high, and four disputed or doubtful measurements were missed by factors of 2 to 9.", "known_errors": "Cells' barriers scatter by a median 21% of their mean. A missed chain leaves a barrier too high, and a missed site too low. Searched twice as hard from another seed, 11 barriers under 2.8 eV moved by a mean of 7% (37% at worst). Higher ones are usually too high: 11 moved by a mean of 12% (39% at worst), mostly downwards. The RPA, at r²SCAN's structures, differed from 113 full shells' barriers by a mean of 4%, and VASP's r²SCAN from 14 barriers by 1%. In cells four times as large, 9 barriers at charge +1 moved by a mean of 1.4%, and 3 other saddles weren't found again. Real films have rarer and deeper traps, and other defects, than a few small cells do.", "film_alone": {"atoms_in_a_cell": {"N": 64, "Si": 48}, "density_g_per_cm3": 3.08, "r²SCAN_permittivity_at_Γ_as_a_median_of_three_cells": {"static": 8.44, "optical": 4.11}, "gap_at_Γ_eV": {"r²SCAN": 3.44, "r²SCAN+rVV10": 3.4, "PBEsol": 2.91, "HSE06": 4.31, "DD-PBE0": 4.98}, "flaws_summed_over_these_cells": {"N with 4 bonds": 14, "N with 2 bonds": 8, "Si with 5 bonds": 6}}, "definitions": "A cell's barrier is the highest top on the lowest chain of hops found that takes the guest from its lowest site to a site at least 10 Å away, and counts from the lowest site. The search, in r²SCAN, pulled the guest from the low sites in many directions, ran elastic bands between some of them, converged the saddles that mattered, and relaxed to both sides of each. The other methods were run only at the first site and r²SCAN's one or two highest tops, so they can miss their own highest. It's that atom's own barrier, with no field and no other defect. The charge is the whole cell's, and the barrier has no correction for its images. The film's strain energy is that of its atoms as they stand, with the guest taken away, over the untouched film. Its lasting change compares the last site with the first, each emptied and relaxed. Two of the film's atoms count as bonded up to 0.33 Å over their covalent radii's sum, unless both are Si, Ge, B or P and they share two or more N, O or C neighbours. A bond is listed as broken or made only if their distance also changes by over 0.5 Å, and a metal's contacts with metals, Si or Ge aren't listed.", "this_charge's_mean_energy_over_the_stablest_at_mid-gap_eV": {"r²SCAN": 0.0, "HSE06": 0.25}, "mean_barrier_eV": {"r²SCAN": 2.69, "r²SCAN+rVV10": 2.68, "PBEsol": 2.51, "HSE06": 2.76, "DD-PBE0": 2.76}, "methods_spread_percent_of_r²SCAN's": 9, "methods_agree_on_the_cells'_order": false, "rates": {"about": "log₁₀ of the rate a second of such a move, from each method's mean barrier, with an assumed prefactor of 10¹³ a second, no field, and the film and the charge unchanged. An error of 0.2 eV is 1.5 powers of ten at 400 °C.", "100 °C": {"r²SCAN": -23.3, "r²SCAN+rVV10": -23.2, "PBEsol": -20.9, "HSE06": -24.3, "DD-PBE0": -24.3, "r²SCAN's_slowest_and_fastest_cells": [-36.2, -18.7]}, "400 °C": {"r²SCAN": -7.1, "r²SCAN+rVV10": -7.1, "PBEsol": -5.8, "HSE06": -7.7, "DD-PBE0": -7.7, "r²SCAN's_slowest_and_fastest_cells": [-14.3, -4.6]}}, "by_cell": {"cell 1": {"search": "201 pulls and 17 bands met 69 sites and 9 converged saddles, in 6,147 force calls, of which the last 4,027 gained little or nothing.", "barrier_eV": {"r²SCAN": 2.35, "r²SCAN+rVV10": 2.36, "PBEsol": 2.18, "HSE06": 2.54, "DD-PBE0": 2.53}, "r²SCAN": {"lowest_site": {"film's_bonds_changed": {"broken": {"Si–N": 1}}, "neighbours_Å": "N 2.20, N 2.25, Si 2.37, N 2.44, N 2.45", "guest's_Bader_charge_e": 0.79, "cell's_moment_μB": 3.0, "guest's_Hirshfeld_moment_μB": 2.51, "highest_filled_level": {"over_the_film's_valence_edge_eV": 0.27, "share_on_the_guest": 0.26}, "lowest_empty_level": {"over_the_film's_valence_edge_eV": 1.82, "share_on_the_guest": 0.83}, "film's_strain_energy_eV": 2.76, "atoms_within_3.6_Å_of_the_guest_xyz": "N 0.23 1.89 1.10; N 1.24 1.32 -1.32; Si -2.24 0.73 -0.21; N 1.86 -1.57 0.15; N 0.51 -0.49 2.35; Si 1.00 -2.02 1.66; Si 1.30 1.05 2.25; Si 0.98 2.73 -0.26; N -1.81 1.83 -1.46; N -0.50 -2.71 1.20; Si -1.34 2.21 1.98; Si 0.89 0.93 -3.05; N 2.85 0.56 1.71; N -0.71 0.38 -3.38; N -1.95 -2.54 -1.38; Si 3.37 -0.75 0.61; N -2.72 2.02 0.99; Si -0.81 -3.42 -0.35"}, "highest_top": {"distance_from_the_lowest_site_Å": 5.3, "film's_bonds_changed_since_then": "none", "neighbours_Å": "N 1.99, N 2.13, Si 2.25, N 2.42, Si 2.46, N 2.52", "guest's_Bader_charge_e": 0.64, "cell's_moment_μB": 3.0, "guest's_Hirshfeld_moment_μB": 1.85, "lowest_empty_level": {"over_the_film's_valence_edge_eV": 2.16, "share_on_the_guest": 0.73}, "film's_strain_energy_eV": 2.42, "atoms_within_3.6_Å_of_the_guest_xyz": "N -0.40 -0.43 1.90; N 0.73 -0.68 -1.89; Si -0.93 0.17 -2.05; N -0.27 1.72 -1.67; Si 2.19 -0.58 -0.96; N 1.78 -1.76 0.29; Si 1.07 -1.42 1.88; N 2.41 1.06 -0.32; Si 1.28 2.27 -0.95; N -2.57 0.18 -1.20; Si -1.98 -1.25 2.15; Si -1.12 0.89 2.92; N -1.62 -2.32 -1.63; Si -2.88 -1.47 -0.80; N -1.37 2.34 2.03; N 2.35 -0.49 2.51; N -2.83 -1.90 0.85"}, "hops": [{"top_eV": 1.18, "neighbours_at_the_top_Å": "N 2.02, N 2.04, Si 2.19, N 2.38, N 2.44", "next_site_eV": 0.91, "neighbours_there_Å": "N 1.99, N 2.08, N 2.14, Si 2.25, N 2.28, Si 2.43", "guest_moves_Å": 3.4, "film's_largest_move_Å": 0.2, "lesser_sites_passed": 1}, {"top_eV": 1.39, "neighbours_at_the_top_Å": "N 2.00, N 2.04, N 2.11, Si 2.36, N 2.47", "next_site_eV": 1.16, "neighbours_there_Å": "N 1.99, N 2.01, N 2.06, Si 2.37, N 2.56", "guest_moves_Å": 1.4, "film's_largest_move_Å": 0.2}, {"top_eV": 2.35, "neighbours_at_the_top_Å": "N 1.99, N 2.13, Si 2.25, N 2.42, Si 2.46, N 2.52", "next_site_eV": 0.4, "neighbours_there_Å": "N 2.01, N 2.15, N 2.16, N 2.33", "guest_moves_Å": 3.7, "film's_largest_move_Å": 0.2}, {"top_eV": 1.55, "neighbours_at_the_top_Å": "N 2.18, N 2.18, N 2.21, Si 2.42, N 2.54", "next_site_eV": 1.45, "neighbours_there_Å": "N 1.93, N 1.95, N 2.20", "guest_moves_Å": 3.2, "film's_largest_move_Å": 0.2, "lesser_sites_passed": 1}], "film's_bonds_changed_at_the_end": "none", "lasting_change_in_the_film_eV": 0.0}}, "cell 2": {"search": "7 paths that a learned potential proposed, 260 pulls (38 of them drawing together atoms of the film that had lost a bond) and 13 bands met 85 sites and 28 converged saddles, in 7,327 force calls, of which the last 3,795 gained little or nothing.", "barrier_eV": {"r²SCAN": 2.42, "r²SCAN+rVV10": 2.43, "PBEsol": 2.41, "HSE06": 2.37, "DD-PBE0": 2.37}, "r²SCAN": {"lowest_site": {"film's_bonds_changed": {"broken": {"Si–N": 2}}, "neighbours_Å": "N 1.81, N 2.05, N 2.14, Si 2.17, Si 2.23", "guest's_Bader_charge_e": 0.0, "cell's_moment_μB": 1.0, "guest's_Hirshfeld_moment_μB": 0.98, "highest_filled_level": {"over_the_film's_valence_edge_eV": 0.29, "share_on_the_guest": 0.65}, "lowest_empty_level": {"over_the_film's_valence_edge_eV": 1.84, "share_on_the_guest": 0.69}, "film's_strain_energy_eV": 3.63, "atoms_within_3.6_Å_of_the_guest_xyz": "N -1.33 1.16 0.42; N 1.64 1.10 -0.55; N 0.37 -2.06 -0.45; Si -1.36 -1.66 -0.32; Si -0.88 0.07 -2.05; N 1.48 0.67 2.16; Si 1.38 -1.56 -1.87; Si -1.42 2.48 -0.68; Si -2.30 0.81 1.74; N -2.05 -1.23 -1.86; N 0.45 -0.59 -2.95; Si 1.48 2.71 -0.07; N -1.30 1.71 -2.23; Si 1.12 -2.90 0.97; Si 3.16 0.43 -0.79; N 0.11 -2.47 2.30; Si 2.79 -0.41 1.86; N 2.55 -1.98 1.13; Si 0.27 0.60 3.39; N -0.08 3.47 -0.28; N -1.42 0.49 3.17; N -2.30 -2.53 0.84"}, "highest_top": {"distance_from_the_lowest_site_Å": 6.8, "film's_bonds_changed_since_then": {"broken": {"Si–N": 1}, "made": {"Si–N": 2}}, "neighbours_Å": "N 1.79, Si 2.02, Si 2.14, N 2.23, N 2.40, N 2.51", "guest's_Bader_charge_e": -0.15, "cell's_moment_μB": 1.0, "guest's_Hirshfeld_moment_μB": 0.99, "highest_filled_level": {"over_the_film's_valence_edge_eV": 1.29, "share_on_the_guest": 0.8}, "lowest_empty_level": {"over_the_film's_valence_edge_eV": 3.53, "share_on_the_guest": 0.73}, "film's_strain_energy_eV": 2.52, "atoms_within_3.6_Å_of_the_guest_xyz": "N -1.76 -0.02 -0.35; Si 0.43 -1.97 0.11; Si 1.47 1.55 0.00; N 1.51 0.58 -1.53; N -0.10 2.39 0.12; Si -1.73 1.69 -0.09; N 1.46 1.07 1.74; N 1.82 -1.44 0.99; Si 1.68 -0.48 2.38; Si -2.45 -1.24 -1.34; N 0.41 -2.71 -1.49; N -0.50 -3.21 0.72; Si 0.90 1.46 -2.97; N -1.61 -1.28 -2.84; N -2.54 2.12 1.36"}, "hops": [{"top_eV": 0.99, "neighbours_at_the_top_Å": "N 1.85, N 1.91, N 2.26, Si 2.28, Si 2.32, N 2.56, Si 2.84", "next_site_eV": 0.26, "neighbours_there_Å": "N 1.76, N 1.87, Si 2.27, Si 2.33", "guest_moves_Å": 0.7, "film's_largest_move_Å": 1.3}, {"top_eV": 1.98, "neighbours_at_the_top_Å": "Si 2.01, N 2.04, N 2.15, N 2.17, Si 2.25, N 2.57", "next_site_eV": 1.12, "neighbours_there_Å": "N 2.04, Si 2.17, N 2.21, N 2.31, N 2.31, Si 2.53", "guest_moves_Å": 4.7, "film's_largest_move_Å": 0.8, "lesser_sites_passed": 6}, {"top_eV": 2.42, "neighbours_at_the_top_Å": "N 1.79, Si 2.02, Si 2.14, N 2.23, N 2.40, N 2.51", "next_site_eV": 1.11, "neighbours_there_Å": "N 1.89, N 1.90, Si 2.10, N 2.36, N 2.52", "guest_moves_Å": 3.1, "film's_largest_move_Å": 1.0, "lesser_sites_passed": 2}, {"top_eV": 2.0, "neighbours_at_the_top_Å": "N 2.02, N 2.11, Si 2.13, Si 2.21, N 2.37, N 2.40, Si 2.48", "next_site_eV": 0.7, "neighbours_there_Å": "N 1.92, N 2.04, N 2.12, Si 2.18", "guest_moves_Å": 3.5, "film's_largest_move_Å": 0.5, "lesser_sites_passed": 3}, {"top_eV": 2.25, "neighbours_at_the_top_Å": "N 1.91, N 2.06, Si 2.19, N 2.25, Si 2.27", "next_site_eV": 0.46, "neighbours_there_Å": "N 2.13, N 2.13, N 2.16, N 2.18, Si 2.19, Si 2.38, Si 2.46", "guest_moves_Å": 3.8, "film's_largest_move_Å": 0.9, "lesser_sites_passed": 3}, {"top_eV": 1.15, "neighbours_at_the_top_Å": "N 2.04, N 2.17, Si 2.17, Si 2.23, N 2.27", "next_site_eV": 0.55, "neighbours_there_Å": "N 2.04, N 2.07, N 2.19, Si 2.22, N 2.38, Si 2.48", "guest_moves_Å": 1.5, "film's_largest_move_Å": 0.3}], "film's_bonds_changed_at_the_end": {"broken": {"Si–N": 1}, "made": {"Si–N": 2}}, "lasting_change_in_the_film_eV": 0.0}}, "cell 3": {"search": "338 pulls and 21 bands met 97 sites and 13 converged saddles, in 8,959 force calls, of which the last 4,034 gained little or nothing.", "barrier_eV": {"r²SCAN": 2.35, "r²SCAN+rVV10": 2.33, "PBEsol": 2.47, "HSE06": 2.32, "DD-PBE0": 2.33}, "r²SCAN": {"lowest_site": {"film's_bonds_changed": {"broken": {"Si–N": 1}}, "neighbours_Å": "N 1.88, N 1.88, Si 2.18, N 2.30", "guest's_Bader_charge_e": 0.32, "cell's_moment_μB": 1.0, "guest's_Hirshfeld_moment_μB": 1.07, "highest_filled_level": {"over_the_film's_valence_edge_eV": 1.19, "share_on_the_guest": 0.71}, "lowest_empty_level": {"over_the_film's_valence_edge_eV": 2.84, "share_on_the_guest": 0.76}, "film's_strain_energy_eV": 2.44, "atoms_within_3.6_Å_of_the_guest_xyz": "N 0.46 1.63 0.83; N -0.25 -1.82 -0.40; Si -1.65 0.66 1.27; N 1.61 0.83 -1.41; Si 0.67 2.21 -0.77; Si -1.57 -1.97 0.61; Si 1.77 0.99 1.73; N -2.73 -0.73 0.91; N 1.04 -0.18 2.77; Si 1.02 -2.90 -0.05; N 3.01 0.19 0.83; N 1.95 -2.33 1.35; N -0.83 -2.34 2.21; Si 0.79 -1.87 2.63; N -2.53 2.08 0.76; N -0.77 2.96 -1.45; Si 3.27 0.63 -0.84; Si 1.78 0.42 -3.08; N -1.58 1.00 3.05"}, "highest_top": {"distance_from_the_lowest_site_Å": 7.8, "film's_bonds_changed_since_then": {"made": {"Si–N": 1}}, "neighbours_Å": "N 2.05, Si 2.34, N 2.38, Si 2.43, N 2.49, Si 2.63, Si 2.94", "guest's_Bader_charge_e": 0.31, "cell's_moment_μB": 1.0, "guest's_Hirshfeld_moment_μB": 1.45, "highest_filled_level": {"over_the_film's_valence_edge_eV": 1.71, "share_on_the_guest": 0.46}, "film's_strain_energy_eV": 0.73, "atoms_within_3.6_Å_of_the_guest_xyz": "N -1.70 0.24 -1.11; Si -0.52 1.39 -1.80; N 0.63 0.14 -2.29; Si -2.27 0.63 0.58; N 0.69 -2.37 -0.28; Si 1.12 -1.57 -1.78; N -1.39 1.13 2.10; N 1.69 1.67 1.46; Si 0.04 2.13 2.02; N 2.72 -1.09 -1.07; Si 2.15 0.20 2.33; Si 1.30 -2.60 1.27; N 0.25 2.91 -1.31; N 2.47 -1.37 1.66; N -0.18 -2.50 2.14; N 0.84 -0.22 3.32; N -3.07 -0.96 1.22"}, "hops": [{"top_eV": 0.66, "neighbours_at_the_top_Å": "N 1.83, N 1.93, N 2.15, Si 2.31", "next_site_eV": 0.18, "neighbours_there_Å": "N 1.82, N 1.93, N 2.52", "guest_moves_Å": 1.3, "film's_largest_move_Å": 0.5}, {"top_eV": 0.44, "neighbours_at_the_top_Å": "N 1.99, N 2.36, N 2.40, N 2.48, Si 2.61", "next_site_eV": 0.02, "neighbours_there_Å": "N 2.12, N 2.14, N 2.15, N 2.50", "guest_moves_Å": 2.2, "film's_largest_move_Å": 0.2, "lesser_sites_passed": 1}, {"top_eV": 1.81, "top_is": "the highest point of a pull or a band, as no saddle converged", "neighbours_at_the_top_Å": "N 1.81, N 1.92, Si 2.12, Si 2.17, N 2.48", "next_site_eV": 1.54, "neighbours_there_Å": "N 1.97, N 2.02, N 2.10, Si 2.22, Si 2.28, Si 2.29, N 2.37, Si 2.40, N 2.54", "guest_moves_Å": 2.9, "film's_largest_move_Å": 0.4}, {"top_eV": 2.04, "neighbours_at_the_top_Å": "N 1.82, N 1.99, Si 2.18, N 2.23, Si 2.27, Si 2.31, Si 2.60", "next_site_eV": 0.68, "neighbours_there_Å": "N 1.92, N 2.04, N 2.12, Si 2.16, Si 2.36", "guest_moves_Å": 1.8, "film's_largest_move_Å": 0.3}, {"top_eV": 2.35, "neighbours_at_the_top_Å": "N 2.05, Si 2.34, N 2.38, Si 2.43, N 2.49, Si 2.63, Si 2.94", "next_site_eV": 1.46, "neighbours_there_Å": "N 1.94, N 2.02, Si 2.26", "guest_moves_Å": 3.1, "film's_largest_move_Å": 0.4, "lesser_sites_passed": 1}, {"top_eV": 2.08, "top_is": "the highest point of a pull or a band, as no saddle converged", "neighbours_at_the_top_Å": "N 2.06, Si 2.18, N 2.31, N 2.34, N 2.38", "next_site_eV": 1.84, "neighbours_there_Å": "N 1.93, N 2.09, N 2.24, Si 2.29", "guest_moves_Å": 2.1, "film's_largest_move_Å": 0.3, "lesser_sites_passed": 1}], "film's_bonds_changed_at_the_end": {"made": {"Si–N": 1}}, "lasting_change_in_the_film_eV": 0.0}}, "cell 4": {"search": "10 paths that a learned potential proposed, 1070 pulls (111 of them drawing together atoms of the film that had lost a bond) and 22 bands met 272 sites and 59 converged saddles, in 29,762 force calls, of which the last 14,346 gained little or nothing.", "barrier_eV": {"r²SCAN": 3.64, "r²SCAN+rVV10": 3.62, "PBEsol": 2.98, "HSE06": 3.81, "DD-PBE0": 3.79}, "r²SCAN": {"lowest_site": {"film's_bonds_changed": {"broken": {"Si–N": 2}, "made": {"Si–N": 1}}, "neighbours_Å": "N 1.94, N 2.14, Si 2.31, N 2.38", "guest's_Bader_charge_e": 0.79, "cell's_moment_μB": 3.0, "guest's_Hirshfeld_moment_μB": 2.39, "highest_filled_level": {"over_the_film's_valence_edge_eV": 1.12, "share_on_the_guest": 0.29}, "lowest_empty_level": {"over_the_film's_valence_edge_eV": 2.53, "share_on_the_guest": 0.63}, "film's_strain_energy_eV": 2.4, "atoms_within_3.6_Å_of_the_guest_xyz": "N -0.04 -1.06 1.63; N 1.63 1.38 0.07; Si -2.08 1.01 -0.11; N 0.95 -2.08 -0.66; N 0.18 1.42 -2.21; Si 0.26 -2.52 0.88; N -1.47 1.78 1.37; Si 0.90 2.53 -1.03; Si 0.79 -0.51 2.97; Si 1.12 0.18 -3.00; Si 2.05 1.87 1.67; Si 0.22 -2.62 -2.15; N 2.25 0.42 2.56; N -2.27 2.28 -1.27; Si 3.03 1.39 -1.11; N 2.70 0.16 -2.26; Si -1.85 0.98 2.86; Si -0.50 3.27 1.39"}, "highest_top": {"distance_from_the_lowest_site_Å": 8.8, "film's_bonds_changed_since_then": {"broken": {"Si–N": 4}, "made": {"Si–N": 3}}, "neighbours_Å": "N 1.74, N 1.89, N 2.08", "guest's_Bader_charge_e": 0.62, "cell's_moment_μB": 1.0, "guest's_Hirshfeld_moment_μB": 1.69, "highest_filled_level": {"over_the_film's_valence_edge_eV": 1.33, "share_on_the_guest": 0.8}, "film's_strain_energy_eV": 4.14, "atoms_within_3.6_Å_of_the_guest_xyz": "N 0.19 1.43 -0.97; N -0.88 -1.52 0.68; N 1.44 -0.24 1.49; Si -0.04 -1.10 2.11; Si -1.33 1.37 -1.73; Si 0.06 -2.59 -0.27; Si 2.59 -0.70 0.15; N 1.75 -2.12 -0.38; Si 1.28 2.60 -0.64; N -2.50 0.02 -1.64; N -0.90 0.14 2.96; Si 1.96 1.32 2.04; Si -3.15 -0.95 -0.28; N 2.59 2.09 0.55; N -0.60 -2.74 -1.93; N 1.09 -0.81 -3.15"}, "hops": [{"top_eV": 1.55, "neighbours_at_the_top_Å": "N 1.96, N 2.18, N 2.23, N 2.32, Si 2.54", "next_site_eV": 0.65, "neighbours_there_Å": "N 1.99, N 2.10, N 2.27, N 2.31", "guest_moves_Å": 0.5, "film's_largest_move_Å": 1.3}, {"top_eV": 2.73, "neighbours_at_the_top_Å": "N 2.04, N 2.10, N 2.25", "next_site_eV": 0.81, "neighbours_there_Å": "N 2.07, N 2.08, N 2.25, N 2.42", "guest_moves_Å": 6.2, "film's_largest_move_Å": 0.3, "lesser_sites_passed": 4}, {"top_eV": 2.38, "neighbours_at_the_top_Å": "N 2.02, N 2.07, N 2.15", "next_site_eV": 1.63, "neighbours_there_Å": "N 2.02, N 2.06, N 2.17, Si 2.55", "guest_moves_Å": 0.5, "film's_largest_move_Å": 1.5, "lesser_sites_passed": 6}, {"top_eV": 2.99, "neighbours_at_the_top_Å": "N 2.03, N 2.19, N 2.27, N 2.36, Si 2.38, Si 2.42, N 2.54", "next_site_eV": 2.29, "neighbours_there_Å": "N 2.04, N 2.04, N 2.15, N 2.53, Si 2.59", "guest_moves_Å": 2.8, "film's_largest_move_Å": 0.3}, {"top_eV": 3.64, "neighbours_at_the_top_Å": "N 1.74, N 1.89, N 2.08", "next_site_eV": 2.86, "neighbours_there_Å": "N 1.85, N 2.04, N 2.21, N 2.21, Si 2.22", "guest_moves_Å": 3.5, "film's_largest_move_Å": 0.8, "lesser_sites_passed": 4}, {"top_eV": 3.5, "neighbours_at_the_top_Å": "N 1.96, N 2.12, N 2.15, Si 2.20, N 2.56", "next_site_eV": 1.76, "neighbours_there_Å": "N 1.99, N 2.12, N 2.28, N 2.30", "guest_moves_Å": 6.2, "film's_largest_move_Å": 1.0, "lesser_sites_passed": 7}], "film's_bonds_changed_at_the_end": {"broken": {"Si–N": 2}, "made": {"Si–N": 3}}, "lasting_change_in_the_film_eV": 1.49}}}, "doubts": ["Some of these results are doubtful; see the notes after them."], "notes_on_the_results": {"doubts": ["At the highest top in cell 1, in r²SCAN, r²SCAN+rVV10, HSE06 and DD-PBE0, much of the spin lies in the film, away from the guest.", "At the highest top in cell 1, the state in PBEsol has a moment of about 1 μB, but the structure was found with 3.", "At the lowest site in cell 1, the guest binds to or undoes a flaw of the cell's own (N with 4 bonds), which may hold some of the charge, and may be rarer in a real film.", "At the lowest site in cell 2, the guest binds to or undoes a flaw of the cell's own (N with 2 bonds, N with 4 bonds), which may hold some of the charge, and may be rarer in a real film.", "At the highest top in cell 3, the program questions the state or energy in PBEsol (changed_orbitals).", "At the lowest site in cell 3, the guest binds to or undoes a flaw of the cell's own (N with 2 bonds), which may hold some of the charge, and may be rarer in a real film.", "At the highest top in cell 4, in r²SCAN, r²SCAN+rVV10, PBEsol, HSE06 and DD-PBE0, much of the spin lies in the film, away from the guest.", "At the highest top in cell 4, the state in r²SCAN, r²SCAN+rVV10, PBEsol, HSE06 and DD-PBE0 has a moment of about 1 μB, but the structure was found with 3.", "At the lowest site in cell 4, the guest binds to or undoes a flaw of the cell's own (N with 2 bonds, N with 4 bonds), which may hold some of the charge, and may be rarer in a real film.", "In cell 4 the guest leaves the film damaged, so a lower way probably exists, which may be a collective one."]}, "run_times": ["further relaxations at one charge, in r²SCAN at the searches' cutoff, in our DFT code, 3 runs (113 atoms): 112 to 195 s each on one H200.", "a stretch of the search for hops, in r²SCAN at the searches' cutoff, in our DFT code, 5 runs (113 atoms): 899 to 3,340 s each on one H200.", "bands that could complete a lower chain, in r²SCAN at the searches' cutoff, in our DFT code, 4 runs (113 atoms): 68 to 116 s each on one H100.", "single points in r²SCAN, with the search for lower states, in our DFT code, 13 runs (112 to 113 atoms): 83 to 642 s each on 8 vCPUs (AMD EPYC, AMD EPYC 9755, Intel Xeon).", "single points in r²SCAN, then r²SCAN+rVV10, then PBEsol, with the search for lower states, in our DFT code, 10 runs (113 atoms): 154 to 340 s each on 8 vCPUs (AMD EPYC).", "single points in HSE06, then DD-PBE0, with the search for lower states, in our DFT code, 9 runs (113 atoms): 25 to 39 s each on one H200.", "relaxations of the film with the guest taken out, in r²SCAN at the searches' cutoff, in our DFT code, 4 runs (112 atoms): 109 to 284 s each on 4 vCPUs (AMD EPYC, AMD EPYC 9755).", "searches for saddles and their ends with a learned potential, and not DFT, 4 runs (113 atoms): 105 to 396 s each on one shared H100.", "saddles from proposed paths, in r²SCAN at the searches' cutoff, in our DFT code, 2 runs (113 atoms): 161 to 443 s each on one H200.", "single points in HSE06, then DD-PBE0, with the search for lower states, in our DFT code (113 atoms): 31 s on one H100.", "further relaxations at one charge, in r²SCAN at the searches' cutoff, in our DFT code (113 atoms): 128 s on one H100.", "a stretch of the search for hops, in r²SCAN at the searches' cutoff, in our DFT code, 3 runs (113 atoms): 142 to 4,227 s each on one H100."]}